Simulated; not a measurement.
{"film": "amorphous LaAlO₃", "guest": "Pb", "method": "Plane-wave PAW DFT in our DFT code, at Γ, in fixed periodic cells with one added atom of the guest. Many starts were proposed by a learned potential, and r²SCAN found every structure here, with a cutoff of 330 eV, coarse grids and a held total spin. Energies are single points at those structures, with a free spin and the program's search for lower electronic states, in r²SCAN, r²SCAN+rVV10 and PBEsol at 570 eV, and in HSE06 and DD-PBE0 at 510 eV. (The cutoffs are smooth, and the program's warnings quote their upper ends, 10% higher.) Another method may prefer another site, spin or path than r²SCAN's. DD-PBE0 is PBE0 with 1/ε∞ of exact exchange, here 0.29. A full shell with a wide gap was tested for a magnetic state only in r²SCAN. There is no spin–orbit coupling, and no thermal or zero-point term. A cell's highest filled and lowest empty Kohn–Sham levels are given where they lie at the guest, shifted for its images, which can put them outside the gap.", "cells": "The film is modelled by 6 periodic cells, with no surface, which were chosen from 8 for a low energy and a wide gap. First the learned potential PET-MAD-S 1.6 quenched them from the melt at a median rate of about 60 K/ps, with springs to keep hot anions from pairing. r²SCAN, in an earlier build of our DFT code, then aged each by keeping whichever of over 100 local disturbances lowered it, and r²SCAN+rVV10 relaxed it to zero stress. This record uses 2 of them.", "check_against_measurements": "We found no measured energy of solution or charge level to check these against. Ten ions' bonds in silica, two silicate glasses and As₂Se₃ were a mean of 3.7% from those in X-ray absorption, and mostly too long, which missed our mark of 3%. The measured ions have compensating charges nearby, which these lack, and six are in a glass of another composition.", "known_errors": "Cells scatter by a median 0.14 eV, and in 10 trials another seed's first search moved the stablest energy by a mean of 0.15 eV (each about 6% of a typical one), and at worst by 0.65 eV. In cells four times as large, 9 energies at charge +1 moved by a mean of 0.02 eV (about 1%), 16 at +2 by 0.10 eV (2%), and 10 at higher charges by 0.25 eV (5%), and at worst by 0.53 eV. About a tenth of charged sites have a potential that is centred away from the guest, and can be further off. VASP's r²SCAN, at the same structures, differed from 21 energies of solution by a mean of 0.04 eV (1.5%). A search twice as hard found a site over 0.1 eV lower for 16 of 81 charges, and ended that much higher for 3. Real films have rarer and deeper sites, and other defects, than a few small cells do, and their density may differ.", "film_alone": {"atoms_in_a_cell": {"Al": 21, "La": 21, "O": 63}, "density_g_per_cm3": 4.99, "r²SCAN_permittivity_at_Γ_as_a_median_of_three_cells": {"static": 16.14, "optical": 3.48}, "gap_at_Γ_eV": {"r²SCAN": 4.15, "r²SCAN+rVV10": 4.06, "PBEsol": 3.61, "HSE06": 5.2, "DD-PBE0": 6.3}}, "definitions": "An energy of solution is that of moving one atom from its own crystal (fcc Pb, relaxed in each semilocal method on a dense mesh), or from the vacuum, to the lowest site found in a cell. Any electrons go to or from the middle of that method's gap. A real contact sets another Fermi level, and each eV higher adds the charge × 1 eV, so a negative energy needn't mean that the metal dissolves. A charge is the whole cell's, and needn't be the guest's oxidation state. Its images are corrected by Kumagai and Oba's scheme. Charges from 0 to +4 were tried. A learned potential relaxed over 100 starts in a cell, in its voids and its bonds, and at each charge r²SCAN relaxed the lowest few and some others. In cell 1 r²SCAN also started from low sites found there for Pt, Fe and W. In cell 2 r²SCAN also started from low sites found there for Mn, W and Ca. The guest replaces no atom, so a slow reaction with the film could end lower. A charge has values only if r²SCAN leaves no loose electron, hole or spin in the film in at least half of the cells, though the film's own bonds may take up or give a pair of electrons. A level under 0 or over the gap lies in a band. Two of the film's atoms count as bonded up to 0.33 Å over their covalent radii's sum, unless both are Si, Ge, B or P and they share two or more N, O or C neighbours. A bond is listed as broken or made only if their distance also changes by over 0.5 Å, and a metal's contacts with metals, Si or Ge aren't listed.", "stablest_charge_at_mid-gap": {"r²SCAN": "+2", "r²SCAN+rVV10": "+2", "PBEsol": "+2", "HSE06": "+2", "DD-PBE0": "+2"}, "its_mean_energy_of_solution_eV": {"from_its_crystal": {"r²SCAN": 0.76, "r²SCAN+rVV10": 0.43, "PBEsol": 0.62}, "from_the_free_atom": {"r²SCAN": -2.06, "r²SCAN+rVV10": -2.67, "PBEsol": -2.73, "HSE06": -2.02, "DD-PBE0": -2.17}}, "references'_moments_μB": {"the_free_atom": 2.0}, "mean_charge_levels_over_the_valence_edge_eV": {"r²SCAN": {"+4/+2": 0.26, "+2/0": 3.01}, "r²SCAN+rVV10": {"+4/+2": 0.26, "+2/0": 2.99}, "PBEsol": {"+4/+2": 0.07, "+2/0": 2.72}, "HSE06": {"+4/+2": 0.98, "+2/0": 3.67}, "DD-PBE0": {"+4/+2": 1.59, "+2/0": 4.27}}, "methods_agree_on": {"the_stablest_charge": true, "the_sign_from_its_crystal": true, "the_sign_from_the_free_atom": true}, "by_charge": {"0": {"mean_from_its_crystal_eV": {"r²SCAN": 2.62, "r²SCAN+rVV10": 2.35, "PBEsol": 2.45}, "mean_from_the_free_atom_eV": {"r²SCAN": -0.19, "r²SCAN+rVV10": -0.75, "PBEsol": -0.9, "HSE06": 0.12, "DD-PBE0": 0.08}, "r²SCAN_lowest_sites": {"cell 1": {"from_its_crystal_eV": 2.7, "film's_bonds_changed": {"broken": {"Al–O": 2, "La–O": 11}, "made": {"Al–O": 1, "La–O": 15}}, "neighbours_Å": "O 2.44, O 2.44, O 2.67", "guest's_Bader_charge_e": 0.26, "cell's_moment_μB": 0, "highest_filled_level": {"over_the_film's_valence_edge_eV": 2.8, "share_on_the_guest": 0.45}, "atoms_within_3.6_Å_of_the_guest_xyz": "O 0.49 -0.43 2.35; O -0.36 -1.75 -1.67; O -0.68 2.37 1.03; O -0.81 1.32 -2.41; O 2.05 -2.17 0.56; Al 2.00 -1.27 2.06; La -1.75 -1.44 2.44; La 1.49 2.61 1.60; O -3.25 0.72 -0.74; Al -1.26 -3.08 -1.00; La -2.01 2.83 -0.76; La -2.31 -0.54 -2.70; Al 0.74 2.01 -2.88"}, "cell 2": {"from_its_crystal_eV": 2.54, "film's_bonds_changed": {"broken": {"La–O": 4}, "made": {"La–O": 5}}, "neighbours_Å": "O 2.62, O 2.64, O 2.72, La 3.19, La 3.48", "guest's_Bader_charge_e": 0.24, "cell's_moment_μB": 0, "highest_filled_level": {"over_the_film's_valence_edge_eV": 2.81, "share_on_the_guest": 0.5}, "lowest_empty_level": {"over_the_film's_valence_edge_eV": 4.18, "share_on_the_guest": 0.34}}}}, "+1": {"mean_from_its_crystal_eV": {"r²SCAN": 1.7, "r²SCAN+rVV10": 1.4, "PBEsol": 1.66}, "mean_from_the_free_atom_eV": {"r²SCAN": -1.11, "r²SCAN+rVV10": -1.7, "PBEsol": -1.69, "HSE06": -0.88, "DD-PBE0": -0.98}, "r²SCAN_lowest_sites": {"cell 1": {"from_its_crystal_eV": 1.65, "film's_bonds_changed": {"broken": {"Al–O": 2, "La–O": 11}, "made": {"La–O": 15}}, "neighbours_Å": "O 2.27, O 2.53", "guest's_Bader_charge_e": 0.79, "cell's_moment_μB": 1.0, "guest's_Hirshfeld_moment_μB": 0.45, "highest_filled_level": {"over_the_film's_valence_edge_eV": 2.38, "share_on_the_guest": 0.44}, "atoms_within_3.6_Å_of_the_guest_xyz": "O -0.62 -1.63 -1.46; O 0.36 -0.15 2.50; O -0.97 2.31 1.26; O -1.00 1.32 -2.28; O 1.82 -2.03 0.72; O -2.96 0.33 -0.28; Al 1.77 -1.17 2.26; La 1.17 2.58 1.92; La -2.02 -1.12 2.52; Al -1.55 -2.96 -0.83; O 0.95 3.05 -1.35; Al 0.45 2.15 -2.78; La 0.86 -1.11 -3.28"}, "cell 2": {"from_its_crystal_eV": 1.75, "charge_correction_in_that_eV": 0.07, "film's_bonds_changed": {"broken": {"La–O": 4}, "made": {"La–O": 6}}, "neighbours_Å": "O 2.48, O 2.52", "guest's_Bader_charge_e": 0.77, "cell's_moment_μB": 1.0, "guest's_Hirshfeld_moment_μB": 0.53, "highest_filled_level": {"over_the_film's_valence_edge_eV": 1.77, "share_on_the_guest": 0.53}, "lowest_empty_level": {"over_the_film's_valence_edge_eV": 3.07, "share_on_the_guest": 0.47}, "atoms_within_3.6_Å_of_the_guest_xyz": "O -2.01 1.37 -0.49; O 0.06 -1.61 1.94; O 2.24 -0.02 -1.57; O 2.54 -0.15 1.50; O -1.68 1.21 2.45; Al 1.76 -1.50 2.28; La -0.53 3.15 -0.64; O -2.86 -1.39 1.07; La -3.07 -1.09 -1.40; La 0.39 -3.54 0.04"}}}, "+2": {"mean_from_its_crystal_eV": {"r²SCAN": 0.76, "r²SCAN+rVV10": 0.43, "PBEsol": 0.62}, "mean_from_the_free_atom_eV": {"r²SCAN": -2.06, "r²SCAN+rVV10": -2.67, "PBEsol": -2.73, "HSE06": -2.02, "DD-PBE0": -2.17}, "r²SCAN_lowest_sites": {"cell 1": {"from_its_crystal_eV": 0.72, "charge_correction_in_that_eV": 0.22, "film's_bonds_changed": {"broken": {"Al–O": 2, "La–O": 10}, "made": {"La–O": 14}}, "neighbours_Å": "O 2.24, O 2.36, O 2.58, O 2.58, O 2.62", "guest's_Bader_charge_e": 1.31, "cell's_moment_μB": 0, "highest_filled_level": {"over_the_film's_valence_edge_eV": -0.25, "share_on_the_guest": 0.14}, "lowest_empty_level": {"over_the_film's_valence_edge_eV": 3.65, "share_on_the_guest": 0.32}, "atoms_within_3.6_Å_of_the_guest_xyz": "O -0.52 -1.78 -1.26; O 0.16 -0.71 2.24; O -0.84 2.10 1.24; O -2.58 0.00 -0.02; O -0.88 1.11 -2.20; Al 1.76 -1.45 2.20; O 2.06 -2.32 0.73; O 1.12 2.78 -1.24; Al 0.60 1.91 -2.70; La 1.32 2.47 1.86; La -2.17 2.65 -0.53; O 2.10 0.95 -2.64; O 2.89 -0.10 2.03; La -2.48 -0.66 -2.51; Al -1.39 -3.22 -0.77"}, "cell 2": {"from_its_crystal_eV": 0.8, "charge_correction_in_that_eV": 0.21, "film's_bonds_changed": {"broken": {"Al–O": 3, "La–O": 13}, "made": {"Al–O": 5, "La–O": 12}}, "neighbours_Å": "O 2.18, O 2.35, O 2.59", "guest's_Bader_charge_e": 1.3, "cell's_moment_μB": 0, "atoms_within_3.6_Å_of_the_guest_xyz": "O -0.24 -2.04 -0.72; O -0.24 -0.90 2.16; O -2.51 0.38 0.51; O 2.67 -0.52 0.63; Al 0.34 0.59 2.97; O -0.63 1.88 -2.32; O 1.56 1.54 2.21; Al -2.14 1.87 1.32; O -1.05 1.68 2.69; Al 2.94 1.12 1.24; O -1.29 3.13 0.38; O 2.89 2.08 -0.20"}}}, "+3": {"mean_from_its_crystal_eV": {"r²SCAN": 2.85, "r²SCAN+rVV10": 2.49, "PBEsol": 2.64}, "mean_from_the_free_atom_eV": {"r²SCAN+rVV10": -0.61, "PBEsol": -0.7, "DD-PBE0": -0.25}, "r²SCAN_lowest_sites": {"cell 1": {"from_its_crystal_eV": 2.68, "charge_correction_in_that_eV": 0.64, "film's_bonds_changed": {"broken": {"Al–O": 2, "La–O": 10}, "made": {"La–O": 14}}, "neighbours_Å": "O 2.21, O 2.25, O 2.27, O 2.30, O 2.44", "guest's_Bader_charge_e": 1.59, "cell's_moment_μB": 1.0, "guest's_Hirshfeld_moment_μB": 0.26, "highest_filled_level": {"over_the_film's_valence_edge_eV": -0.27, "share_on_the_guest": 0.26}, "lowest_empty_level": {"over_the_film's_valence_edge_eV": 0.5, "share_on_the_guest": 0.28}, "atoms_within_3.6_Å_of_the_guest_xyz": "O -0.16 -1.79 -1.29; O 0.44 -0.77 2.07; O -2.27 -0.08 -0.08; O -0.50 1.98 1.08; O -0.50 1.03 -2.15; Al 2.08 -1.46 2.09; O 1.49 2.75 -1.26; La -1.94 2.70 -0.62; Al 0.95 1.87 -2.71; O 2.43 -2.34 0.64; La 1.72 2.45 1.76; La -2.16 -0.70 -2.63; Al -1.04 -3.25 -0.82; La -1.73 -1.69 2.66"}, "cell 2": {"charge_correction_in_that_eV": 0.68, "film's_bonds_changed": {"broken": {"Al–O": 4, "La–O": 10}, "made": {"Al–O": 4, "La–O": 11}}, "neighbours_Å": "O 2.09, O 2.19, O 2.20, O 2.20", "guest's_Bader_charge_e": 1.61, "cell's_moment_μB": 1.0, "guest's_Hirshfeld_moment_μB": 0.27, "highest_filled_level": {"over_the_film's_valence_edge_eV": -0.23, "share_on_the_guest": 0.28}, "lowest_empty_level": {"over_the_film's_valence_edge_eV": 0.67, "share_on_the_guest": 0.29}, "atoms_within_3.6_Å_of_the_guest_xyz": "O 0.41 -0.49 1.99; O 1.94 -0.06 -1.01; O 0.89 1.99 0.31; O -2.18 0.22 -0.26; Al 2.94 -1.27 -0.28; Al 1.08 -2.12 2.20; O 2.22 -2.35 0.88; La -2.07 0.21 -2.83; Al 0.08 3.47 0.75; O -1.20 2.82 1.79; O -0.53 -1.57 -3.17"}}}, "+4": {"mean_from_its_crystal_eV": {"r²SCAN": 4.38, "r²SCAN+rVV10": 3.98, "PBEsol": 4.08}, "mean_from_the_free_atom_eV": {"r²SCAN": 1.57, "r²SCAN+rVV10": 0.88, "PBEsol": 0.74, "HSE06": 1.23, "DD-PBE0": 0.95}, "r²SCAN_lowest_sites": {"cell 1": {"from_its_crystal_eV": 4.45, "charge_correction_in_that_eV": 1.3, "film's_bonds_changed": {"broken": {"Al–O": 2, "La–O": 9}, "made": {"La–O": 13}}, "neighbours_Å": "O 2.10, O 2.11, O 2.12, O 2.14, O 2.22", "guest's_Bader_charge_e": 2.05, "cell's_moment_μB": 0, "lowest_empty_level": {"over_the_film's_valence_edge_eV": 0.94, "share_on_the_guest": 0.31}, "atoms_within_3.6_Å_of_the_guest_xyz": "O 0.18 -1.71 -1.20; O 0.67 -0.75 1.86; O -0.19 1.88 0.95; O -2.13 -0.13 -0.15; O -0.14 0.97 -2.00; La -1.73 2.80 -0.65; Al 2.34 -1.37 2.01; Al -0.75 -3.19 -0.82; La -1.92 -0.66 -2.71; Al 1.24 1.90 -2.65; La -1.49 -1.71 2.70; O 1.79 2.81 -1.24"}, "cell 2": {"from_its_crystal_eV": 4.32, "charge_correction_in_that_eV": 1.4, "film's_bonds_changed": {"broken": {"La–O": 8}, "made": {"La–O": 6}}, "neighbours_Å": "O 2.06, O 2.09, O 2.15, O 2.17, O 2.33, O 2.51", "guest's_Bader_charge_e": 2.05, "cell's_moment_μB": 0, "lowest_empty_level": {"over_the_film's_valence_edge_eV": 1.67, "share_on_the_guest": 0.27}, "atoms_within_3.6_Å_of_the_guest_xyz": "O -0.88 -1.86 0.09; O -0.21 0.57 -2.00; O 1.97 0.78 -0.36; O -0.09 1.56 1.50; O -2.18 0.83 0.06; O 1.55 -1.17 1.59; Al -1.81 1.21 1.74; Al 2.82 -0.50 0.51; Al -0.16 -0.61 -3.31; O 0.24 -2.17 -2.60; O -2.30 -0.26 2.58; La 0.89 -3.42 0.50; La -3.25 -1.44 0.35"}}}}, "doubts": ["Some of these results are doubtful; see the notes after them."], "notes_on_the_results": {"doubts": ["At charge +3 in cell 1, the program questions the state or energy in r²SCAN, r²SCAN+rVV10, PBEsol, HSE06 and DD-PBE0 (unconfirmed_state)."]}, "run_times": ["the guest's starting places, by geometry alone, 2 runs: 4 to 7 s each on 4 vCPUs (AMD EPYC 9755).", "relaxations with a learned potential, and not DFT, 20 runs (106 atoms): 3 to 20 s each on one shared H100.", "relaxations at each charge, in r²SCAN at the searches' cutoff, in our DFT code, 2 runs (106 atoms): 146 to 150 s each on one H100.", "relaxations at each charge, in r²SCAN at the searches' cutoff, in our DFT code, 11 runs (106 atoms): 260 to 1,573 s each on 4 vCPUs (AMD EPYC 9755).", "single points in r²SCAN, then r²SCAN+rVV10, then PBEsol, with the search for lower states, in our DFT code, 12 runs (105 to 106 atoms): 85 to 774 s each on 8 vCPUs (AMD EPYC, AMD EPYC 9755, Intel Xeon).", "single points in HSE06, then DD-PBE0, with the search for lower states, in our DFT code, 2 runs (105 atoms): 16 to 19 s each on one H200.", "relaxations of the film with the guest taken out, in r²SCAN at the searches' cutoff, in our DFT code, 3 runs (105 atoms): 684 to 1,319 s each on 4 vCPUs (AMD EPYC 9755).", "single points in r²SCAN, with the search for lower states, in our DFT code, 3 runs (105 atoms): 174 to 415 s each on 8 vCPUs (AMD EPYC 9755).", "single points in HSE06, then DD-PBE0, with the search for lower states, in our DFT code, 10 runs (106 atoms): 15 to 41 s each on one H100.", "the free atom in r²SCAN, in our DFT code (1 atoms): 520 s on 8 vCPUs (AMD EPYC).", "the free atom in r²SCAN+rVV10, in our DFT code (1 atoms): 533 s on 8 vCPUs (AMD EPYC).", "the free atom in PBEsol, in our DFT code (1 atoms): 472 s on 8 vCPUs (AMD EPYC).", "the free atom in HSE06, in our DFT code (1 atoms): 110 s on 8 vCPUs (AMD EPYC).", "the free atom in DD-PBE0, in our DFT code (1 atoms): 108 s on 8 vCPUs (AMD EPYC 9755).", "the guest's own crystal, relaxed in r²SCAN, in our DFT code (1 atoms): 16 s on 8 vCPUs (AMD EPYC).", "the guest's own crystal, relaxed in r²SCAN+rVV10, in our DFT code (1 atoms): 16 s on 8 vCPUs (AMD EPYC).", "the guest's own crystal, relaxed in PBEsol, in our DFT code (1 atoms): 12 s on 8 vCPUs (AMD EPYC)."]}